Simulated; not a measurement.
{"formula": "TaCrIr2", "space_group": "I4/mmm", "property": "Mössbauer parameters", "of": {"nucleus": "193Ir"}, "method": {"name": "r²SCAN", "program": "dft", "known_error": "These runs use the DFT code's usual PAW data, as the ground state did."}, "notes": ["The hyperfine field rests on the calculated magnetic order, leaves out its orbital and dipolar parts, which can be as large, and isn't given as a value. It has hardly been tested at this nucleus, and may be several times off.", "Spin–orbit coupling is left out, which can move the gradients at and beside Ta and Ir. In our tests it moved some heavy elements' by next to nothing, and Bi's in Bi₂Se₃ by over half.", "The gradients are those of the magnetic state, whose order, uneven filling of the orbitals or slight distortion can give a site a gradient or an asymmetry that the structure's symmetry forbids.", "The remaining notes are on the crystal's structure and ground state.", "r²SCAN puts the magnetic metals Cr, Fe and Co too low in energy beside many of their compounds, so one that has been made can seem unstable, most of all where that element is among its competing phases.", "r²SCAN can give a metal moments that are too large, or that the real one lacks, and can choose the wrong order."], "values": {"sites": {"Ir": {"isomer_shift_mm_per_s": 0.94, "quadrupole_splitting_mm_per_s": 0.53, "Vzz_1e21_V_per_m2": 3.44, "asymmetry": 0.21, "Vzz_axis": "along c", "contact_hyperfine_field_T": null}}}, "structure": {"cell": {"a": 4.022, "c": 7.385}, "sites": [["Ta", "2a", 0, 0, 0], ["Cr", "2b", 0, 0, 0.5], ["Ir", "4d", 0, 0.5, 0.25]], "relaxed_in": "r²SCAN", "starting_structure": "a calculated one from the Alexandria database"}, "ground_state": {"method": "r²SCAN", "program": "dft", "energy_above_hull_meV_per_atom": 40, "magnetic_order": "antiferromagnetic"}, "notes_on_the_results": {"notes": ["The parameters are for atoms at rest. Velocities are for the γ ray of 73 keV. The splitting has the sign of eQVzz, for the ground level's tabulated quadrupole moment Q of +751 mb (Stone, IAEA, INDC(NDS)-0833, 2021).", "At Ir the calculation gives a contact hyperfine field of size 27.0 T.", "By Löwdin's projections in the DFT code, Ir's d orbitals hold 7.95 electrons, and dxy + dx²−y² − (dxz + dyz)/2 − dz² is −0.06, with z along the axis of Vzz. These counts move charge from anions to cations, so they compare only between sites with like neighbours, and to about 0.03 electron. A positive imbalance makes Vzz more positive, but uneven p orbitals, which aren't counted, often outweigh it.", "The isomer shift is against Ir metal, from the density at the nucleus by a straight line that is fitted to the measured shifts of 7 sites. So few sites make the known error itself unsure, and five of them are complex ions, which we calculated in salts of our own choice."]}, "run_times": {"this_property": ["r²SCAN single point with electric field gradients (8 atoms, 3,630 k-points, spin-polarised): 2.8 min on 16 vCPUs (Intel Xeon).", "r²SCAN single point with electric field gradients on a coarser k-mesh as a check (8 atoms, 1,728 k-points, spin-polarised): 1.8 min on 16 vCPUs (Intel Xeon).", "r²SCAN single point (8 atoms, 720 k-points, spin-polarised): 49 s on 16 vCPUs (Intel Xeon).", "Together these used 87 vCPU-minutes."]}}